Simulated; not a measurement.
{"formula": "K3Tl2AcO6", "space_group": "C2/m", "property": "electric field gradients and quadrupole couplings", "method": {"name": "r²SCAN", "program": "dft", "known_error": "In our tests on 74 crystals, 83 quadrupole couplings of various elements lay typically 10% from the measured ones, and within 25% four times in five, though small ones can be far off."}, "notes": ["The gradients are for atoms at rest. Vzz is the tensor's principal value of largest size. A coupling is the size of eQVzz/h, for the isotope's tabulated quadrupole moment Q (Stone, IAEA, INDC(NDS)-0833, 2021). A site's number counts its element's sites in the structure's order.", "Spin–orbit coupling is left out, which can move the gradients at and beside Tl. In our tests it moved some heavy elements' by next to nothing, and Bi's in Bi₂Se₃ by over half.", "We haven't compared a gradient at Tl and Ac with measurement, so the known error doesn't cover it.", "The remaining notes are on the crystal's structure and ground state.", "The gap in r²SCAN is typically 20 to 30% too narrow, by our tests.", "With spin–orbit coupling a gap in r²SCAN is usually too narrow, so it needn't be nearer the real one than the gap without."], "caution": "Some of these results are doubtful; see the notes after them.", "structure": {"cell": {"a": 16.159, "b": 3.617, "c": 7.43, "beta": 107.77}, "sites": [["K", "2a", 0, 0, 0], ["K", "4i", 0.3295, 0, 0.6776], ["Tl", "4i", 0.3298, 0, 0.1629], ["Ac", "2c", 0, 0, 0.5], ["O", "4i", 0.1628, 0, 0.62], ["O", "4i", 0.1811, 0, 0.0488], ["O", "4i", 0.4826, 0, 0.2593]], "relaxed_in": "r²SCAN", "starting_structure": "a calculated one from the Alexandria database"}, "values": {"sites": {"K1": {"Vzz_1e21_V_per_m2": 3.84, "asymmetry": 0.79, "Vzz_axis": "at 74° to its shortest bond (to O)", "isotope": "39K", "quadrupole_coupling_size_MHz": 5.6, "highest_NQR_line_MHz": 3.08}, "K2": {"Vzz_1e21_V_per_m2": -2.54, "asymmetry": 0.43, "Vzz_axis": "at 38° to its shortest bond (to O)", "isotope": "39K", "quadrupole_coupling_size_MHz": 3.71, "highest_NQR_line_MHz": 1.91}, "Tl": {"Vzz_1e21_V_per_m2": 12.5, "asymmetry": 0.43}, "Ac": {"Vzz_1e21_V_per_m2": 35.4, "asymmetry": 0.9}, "O1": {"Vzz_1e21_V_per_m2": -8.1, "asymmetry": 0.61, "isotope": "17O", "quadrupole_coupling_size_MHz": 5.01, "highest_NQR_line_MHz": 1.41}, "O2": {"Vzz_1e21_V_per_m2": -4.13, "asymmetry": 0.15, "isotope": "17O", "quadrupole_coupling_size_MHz": 2.56, "highest_NQR_line_MHz": 0.764}, "O3": {"Vzz_1e21_V_per_m2": 8.36, "asymmetry": 0.18, "isotope": "17O", "quadrupole_coupling_size_MHz": 5.18, "highest_NQR_line_MHz": 1.54}}}, "ground_state": {"method": "r²SCAN", "program": "dft", "energy_above_hull_meV_per_atom": 45, "magnetic_order": "none"}, "notes_on_the_results": {"notes": ["Where the asymmetry is near 1, Vzz's sign and axis say little."]}, "run_times": {"this_property": ["r²SCAN single point with electric field gradients (12 atoms, 200 k-points): 43 s on 4 vCPUs (Intel Xeon)."]}}